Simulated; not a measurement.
{"material": "Bi on BP(110)", "family": "semiconductors under one contact", "design": {"semiconductor": "BP", "face": "(110)", "contact": "Bi"}, "name": "Bi on BP(110)", "semiconductor": "BP", "semiconductor_face": "(110)", "contact": "Bi", "contact_structure": "arsenic type", "contact_space_group": "R-3m", "spin": "none, so any magnetic order is left out", "terminating_element": null, "segregated_element": null, "method": "Periodic cells of alternating semiconductor and contact, each with two interfaces and its own orientation of the contact, which takes the strain. The learned potential PET-MAD chose each cell's endings and arrangement. Our DFT code then relaxed all but the semiconductor's middle in r²SCAN (PAW, 480 eV). A barrier joins r²SCAN's Fermi level to the bulk's HSE06 band edges through the electrostatic potential in that middle, with spin–orbit coupling in the valence edge. It and the interface energy are means of the cell's two interfaces. The interface energy is against the bulk semiconductor and the strained contact, whose strain energy is the learned potential's, at the chemical potentials given, which are in the middle of any range that is left free, and against the pure element for any added atoms. That with no reservoir has each cell at the potentials that favour it least, of those that the two crystals allow. A relaxation has settled once its forces are under 0.12 eV/Å and the next step promises under 0.03 eV, or once they are under 0.35 eV/Å and two steps have gained under 0.03 eV.", "check_against_measurements": {"summary": "The calculated electron barriers were compared with 84 published values, for cleanly laid metals and a few silicides on 16 semiconductors, and their difference between two semiconductors under one contact was 0.42 eV off (root mean square), or 0.38 eV without two partly finished cases. Diamond, SiC, GaN and ZnO were then set aside, as their barriers had been 0.6 to 1.2 eV off in separate checks of changing the contact, and on the other eleven it was 0.30 eV off, against 0.58 eV for predicting none, with barriers that were 0.16 eV too low on average, and nearly 0.4 eV on ZnS, ZnTe and CdTe. The difference between two contacts on one III–V crystal was worse than predicting none, and so was that between two nitrides or other such compounds on Si or Ge. On Ge, counting a later comparison, six of the seven contacts that were calculated under 0.35 eV measure 0.49 to 0.60. The ordered alloys, InAs, GaSb, AlSb, AlP, BP, BAs, BeTe, CdSe, the polar faces of CdS, compound contacts on any of these but Si and Ge, hole barriers, interface energies and the effect of changing the face are unchecked.", "properties": {"electron barrier": {"bar": "missed, with an error in a change of 0.42 eV, against a bar of 0.40 and 1.50 for predicting no change, once two partly finished cases are counted", "least_change_taken_as_resolved": "0.45 eV"}}, "failed": {"a barrier's change between two contacts on one III–V crystal": "an error in a change of 0.22 eV, against a bar of 0.40 and 0.17 for predicting no change", "a barrier's change between two nitrides or other such compounds on Si or Ge": "an error in a change of 0.36 eV, against a bar of 0.40 and 0.26 for predicting no change"}}, "notes": ["every interface is clean and at 0 K; the search lets the outer 3 to 4 Å of each crystal mix, which for a reactive metal can take up most or all of the contact, as that may be only 11 Å thick", "the search is short and can miss the lowest arrangement, and the barriers have no image lowering or band bending", "the k-mesh is shifted to leave out the zone's centre, so states at a band's very edge aren't sampled; a negative barrier means that the Fermi level lies in the band, and its size is rough", "VASP supplied the band edges' small steps from the k-mesh to the true extrema, and the spin–orbit shift"], "caution": "Some of these results are doubtful; see the notes after them.", "electron_barrier_eV": 1.37, "hole_barrier_eV": 0.57, "hse06_band_gap_eV": 1.95, "interface_energy_J_per_m2": 1.69, "interface_energy_with_no_reservoir_J_per_m2": 1.7, "values_are": "means over the cells", "cells_without_a_result": 0, "barrier_standard_error_eV": 0.11, "barrier_standard_error_is": "from the difference between a cell's two interfaces", "chemical_potentials_against_the_elements_eV": {"B": -0.48, "P": -0.48, "Bi": 0.0}, "cells": [{"contact_face": "(10-11)", "contact_strains_percent": [4.4, -5.7], "area_angstrom2": 58.1, "formula": "B48Bi19P48", "electron_barrier_eV": 1.48, "hole_barrier_eV": 0.47, "interface_energy_J_per_m2": 1.66, "rough_electron_barriers_at_the_semiconductors_upper_and_lower_faces_from_the_field_in_its_middle_eV": [1.62, 1.34], "k_mesh": [4, 4, 1], "largest_force_eV_per_angstrom": 0.11, "relaxation_settled": true, "thickest_mixed_layer_angstrom": 0.0, "contact_atoms": 19, "contact_atoms_over_3.6_angstrom_from_the_semiconductors": 12, "structure_from_the_learned_potential": {"lattice_angstrom": [[6.409, 4.532, 0.0], [-6.409, 4.532, 0.0], [-1.694, -2.301, 31.963]], "species": ["Bi", "Bi", "Bi", "Bi", "P", "B", "B", "P", "P", "B", "B", "P", "B", "P", "P", "P", "P", "B", "B", "B", "B", "P", "B", "P", "B", "P", "B", "P", "B", "P", "B", "P", "B", "P", "B", "P", "B", "P", "B", "P", "B", "P", "B", "P", "B", "P", "B", "P", "B", "P", "B", "P", "B", "P", "B", "P", "B", "P", "B", "P", "B", "P", "B", "P", "B", "P", "B", "P", "B", "P", "B", "P", "B", "P", "B", "P", "B", "P", "B", "P", "B", "P", "B", "P", "B", "P", "P", "B", "B", "P", "P", "B", "B", "P", "B", "P", "P", "B", "P", "B", "Bi", "Bi", "Bi", "Bi", "Bi", "Bi", "Bi", "Bi", "Bi", "Bi", "Bi", "Bi", "Bi", "Bi", "Bi"], "cartesian_positions_angstrom": [[3.207, 4.146, -11.429], [0.563, 5.397, -10.676], [-0.552, 0.866, -10.678], [-3.195, 5.497, -10.518], [-3.198, 3.321, -8.906], [-1.504, 2.288, -8.861], [1.515, 6.82, -8.861], [0.102, 3.416, -8.834], [-0.09, 7.949, -8.835], [1.693, 2.258, -8.758], [-1.682, 6.791, -8.758], [3.209, 3.417, -8.755], [-3.199, 4.463, -7.232], [-1.577, 1.178, -7.233], [1.586, 5.712, -7.232], [-1.606, 5.621, -7.227], [-4.792, 5.619, -7.228], [0.033, 4.533, -7.204], [3.208, 4.62, -7.217], [-0.023, 0.001, -7.205], [1.6, 6.809, -5.604], [0.013, 3.399, -5.608], [-1.605, 6.788, -5.619], [-3.201, 3.391, -5.604], [-1.594, 2.276, -5.605], [3.208, 3.415, -5.63], [1.611, 2.255, -5.62], [-0.008, 7.931, -5.609], [-3.205, 4.532, -4.006], [1.602, 5.665, -4.006], [0.0, 0.0, -4.006], [-1.602, 5.665, -4.006], [0.0, 4.532, -4.006], [-1.602, 1.133, -4.006], [3.205, 4.532, -4.006], [1.602, 1.133, -4.006], [-1.602, 6.798, -2.403], [-3.205, 3.399, -2.403], [1.602, 2.266, -2.403], [0.0, 7.931, -2.403], [1.602, 6.798, -2.403], [0.0, 3.399, -2.403], [-1.602, 2.266, -2.403], [3.205, 3.399, -2.403], [-6.409, 4.532, -0.801], [-1.602, 5.665, -0.801], [3.205, 4.532, -0.801], [1.602, 1.133, -0.801], [-3.205, 4.532, -0.801], [1.602, 5.665, -0.801], [0.0, 4.532, -0.801], [-1.602, 1.133, -0.801], [1.602, 2.266, 0.801], [0.0, 7.931, 0.801], [-1.602, 2.266, 0.801], [3.205, 3.399, 0.801], [-1.602, 6.798, 0.801], [-3.205, 3.399, 0.801], [1.602, 6.798, 0.801], [0.0, 3.399, 0.801], [3.205, 4.532, 2.403], [1.602, 1.133, 2.403], [0.0, 4.532, 2.403], [-1.602, 1.133, 2.403], [0.0, 0.0, 2.403], [-1.602, 5.665, 2.403], [-3.205, 4.532, 2.403], [1.602, 5.665, 2.403], [-1.602, 2.266, 4.006], [3.205, 3.399, 4.006], [1.602, 6.798, 4.006], [0.0, 3.399, 4.006], [1.602, 2.266, 4.006], [0.0, 7.931, 4.006], [-1.602, 6.798, 4.006], [-3.205, 3.399, 4.006], [-0.014, 4.539, 5.608], [-1.594, 1.135, 5.619], [-3.211, 4.52, 5.618], [1.6, 5.65, 5.6], [3.215, 4.539, 5.607], [1.6, 1.145, 5.618], [0.001, -0.012, 5.618], [-1.615, 5.666, 5.618], [1.598, 2.352, 7.184], [0.007, 7.884, 7.224], [-0.027, 3.438, 7.235], [1.597, 6.736, 7.212], [-1.588, 2.249, 7.242], [-3.221, 3.351, 7.224], [3.223, 3.439, 7.234], [-1.626, 6.782, 7.24], [-6.315, 4.562, 8.722], [1.593, 1.216, 8.74], [-3.314, 4.566, 8.717], [-1.523, 1.111, 8.888], [1.594, 5.599, 8.864], [-0.07, 4.539, 8.876], [-1.695, 5.644, 8.886], [3.26, 4.54, 8.877], [1.587, 7.816, 10.391], [-0.33, 2.876, 10.718], [3.533, 2.877, 10.716], [-2.496, 4.197, 12.656], [1.586, 4.875, 13.04], [5.681, 4.189, 12.674], [-2.415, 1.68, 14.401], [1.608, 2.247, 14.504], [-0.823, 6.195, 14.415], [1.583, 7.603, 16.692], [-0.395, 3.121, 16.838], [3.548, 3.099, 16.863], [1.577, 4.944, 18.46], [-0.496, 0.244, 18.154], [-2.763, 4.758, 18.184]]}, "structure_relaxed_in_r2scan": {"lattice_angstrom": [[6.409, 4.532, 0.0], [-6.409, 4.532, 0.0], [-1.73, -2.325, 31.807]], "species": ["Bi", "Bi", "Bi", "Bi", "P", "B", "B", "P", "P", "B", "B", "P", "B", "P", "P", "P", "P", "B", "B", "B", "B", "P", "B", "P", "B", "P", "B", "P", "B", "P", "B", "P", "B", "P", "B", "P", "B", "P", "B", "P", "B", "P", "B", "P", "B", "P", "B", "P", "B", "P", "B", "P", "B", "P", "B", "P", "B", "P", "B", "P", "B", "P", "B", "P", "B", "P", "B", "P", "B", "P", "B", "P", "B", "P", "B", "P", "B", "P", "B", "P", "B", "P", "B", "P", "B", "P", "P", "B", "B", "P", "P", "B", "B", "P", "B", "P", "P", "B", "P", "B", "Bi", "Bi", "Bi", "Bi", "Bi", "Bi", "Bi", "Bi", "Bi", "Bi", "Bi", "Bi", "Bi", "Bi", "Bi"], "cartesian_positions_angstrom": [[3.206, 4.136, -11.389], [0.586, 5.388, -10.657], [-0.576, 0.862, -10.663], [-3.2, 5.46, -10.495], [-3.202, 3.311, -8.881], [-1.508, 2.288, -8.869], [1.513, 6.821, -8.868], [0.094, 3.403, -8.812], [-0.09, 7.937, -8.815], [1.682, 2.244, -8.771], [-1.68, 6.778, -8.771], [3.205, 3.4, -8.75], [-3.204, 4.46, -7.226], [-1.576, 1.182, -7.232], [1.579, 5.714, -7.231], [-1.61, 5.62, -7.225], [-4.798, 5.619, -7.225], [0.03, 4.531, -7.203], [3.206, 4.622, -7.232], [-0.028, -0.002, -7.203], [1.597, 6.811, -5.606], [0.012, 3.398, -5.605], [-1.608, 6.786, -5.621], [-3.204, 3.393, -5.599], [-1.596, 2.279, -5.606], [3.205, 3.412, -5.633], [1.608, 2.254, -5.621], [-0.012, 7.93, -5.605], [-3.205, 4.532, -4.006], [1.602, 5.665, -4.006], [0.0, 0.0, -4.006], [-1.602, 5.665, -4.006], [0.0, 4.532, -4.006], [-1.602, 1.133, -4.006], [3.205, 4.532, -4.006], [1.602, 1.133, -4.006], [-1.602, 6.798, -2.403], [-3.205, 3.399, -2.403], [1.602, 2.266, -2.403], [0.0, 7.931, -2.403], [1.602, 6.798, -2.403], [0.0, 3.399, -2.403], [-1.602, 2.266, -2.403], [3.205, 3.399, -2.403], [-6.409, 4.532, -0.801], [-1.602, 5.665, -0.801], [3.205, 4.532, -0.801], [1.602, 1.133, -0.801], [-3.205, 4.532, -0.801], [1.602, 5.665, -0.801], [0.0, 4.532, -0.801], [-1.602, 1.133, -0.801], [1.602, 2.266, 0.801], [0.0, 7.931, 0.801], [-1.602, 2.266, 0.801], [3.205, 3.399, 0.801], [-1.602, 6.798, 0.801], [-3.205, 3.399, 0.801], [1.602, 6.798, 0.801], [0.0, 3.399, 0.801], [3.205, 4.532, 2.403], [1.602, 1.133, 2.403], [0.0, 4.532, 2.403], [-1.602, 1.133, 2.403], [0.0, 0.0, 2.403], [-1.602, 5.665, 2.403], [-3.205, 4.532, 2.403], [1.602, 5.665, 2.403], [-1.602, 2.266, 4.006], [3.205, 3.399, 4.006], [1.602, 6.798, 4.006], [0.0, 3.399, 4.006], [1.602, 2.266, 4.006], [0.0, 7.931, 4.006], [-1.602, 6.798, 4.006], [-3.205, 3.399, 4.006], [-0.015, 4.545, 5.608], [-1.592, 1.137, 5.617], [-3.212, 4.522, 5.619], [1.601, 5.651, 5.596], [3.216, 4.545, 5.608], [1.6, 1.147, 5.619], [0.003, -0.01, 5.619], [-1.616, 5.668, 5.617], [1.599, 2.366, 7.176], [0.009, 7.885, 7.226], [-0.028, 3.444, 7.228], [1.599, 6.731, 7.215], [-1.585, 2.255, 7.242], [-3.221, 3.353, 7.227], [3.226, 3.445, 7.229], [-1.626, 6.786, 7.241], [-6.317, 4.559, 8.729], [1.596, 1.216, 8.72], [-3.306, 4.562, 8.73], [-1.521, 1.107, 8.87], [1.597, 5.594, 8.865], [-0.065, 4.543, 8.885], [-1.692, 5.639, 8.871], [3.26, 4.544, 8.887], [1.589, 7.776, 10.415], [-0.307, 2.872, 10.693], [3.506, 2.876, 10.697], [-2.527, 4.172, 12.646], [1.594, 4.907, 12.978], [5.712, 4.157, 12.653], [-2.418, 1.654, 14.393], [1.607, 2.19, 14.424], [-0.806, 6.174, 14.404], [1.585, 7.595, 16.591], [-0.362, 3.071, 16.782], [3.51, 3.051, 16.79], [1.576, 5.003, 18.424], [-0.5, 0.202, 18.092], [-2.756, 4.732, 18.111]]}}, {"contact_face": "(11-23)", "contact_strains_percent": [0.0, -2.0], "area_angstrom2": 72.6, "formula": "B65Bi27P66", "electron_barrier_eV": 1.36, "hole_barrier_eV": 0.59, "interface_energy_J_per_m2": 1.72, "rough_electron_barriers_at_the_semiconductors_upper_and_lower_faces_from_the_field_in_its_middle_eV": [1.26, 1.47], "k_mesh": [4, 4, 1], "largest_force_eV_per_angstrom": 0.1, "relaxation_settled": true, "thickest_mixed_layer_angstrom": 0.3, "contact_atoms": 27, "contact_atoms_over_3.6_angstrom_from_the_semiconductors": 18, "structure_from_the_learned_potential": {"lattice_angstrom": [[-6.409, 4.532, 0.0], [-3.205, -9.064, 0.0], [0.265, 1.03, 35.742]], "species": ["Bi", "Bi", "Bi", "Bi", "Bi", "Bi", "Bi", "Bi", "Bi", "P", "P", "B", "B", "P", "P", "B", "B", "B", "P", "B", "P", "P", "P", "B", "P", "B", "B", "P", "B", "B", "P", "B", "P", "B", "P", "B", "P", "B", "P", "B", "P", "B", "P", "B", "P", "B", "P", "B", "P", "B", "P", "B", "P", "B", "P", "B", "P", "B", "P", "B", "P", "B", "P", "B", "P", "B", "P", "B", "P", "B", "P", "B", "P", "B", "P", "B", "P", "B", "P", "B", "P", "B", "P", "B", "P", "B", "P", "B", "P", "B", "P", "B", "P", "B", "P", "B", "P", "B", "P", "B", "P", "B", "P", "B", "P", "B", "P", "B", "P", "P", "B", "B", "P", "B", "B", "P", "P", "P", "B", "B", "B", "B", "P", "P", "P", "P", "B", "B", "P", "B", "P", "B", "P", "P", "B", "B", "P", "B", "P", "Bi", "Bi", "Bi", "P", "Bi", "Bi", "Bi", "Bi", "Bi", "Bi", "Bi", "Bi", "Bi", "Bi", "Bi", "Bi", "Bi", "Bi", "Bi"], "cartesian_positions_angstrom": [[-8.19, -3.619, -14.783], [-6.783, 1.224, -13.695], [-3.241, -5.794, -13.573], [-2.303, -0.943, -13.576], [-4.373, 2.91, -13.02], [-5.51, -3.67, -10.705], [-2.414, -3.92, -10.69], [-4.767, 0.445, -10.613], [-3.188, -8.024, -10.488], [-6.299, -5.696, -8.932], [-6.427, 3.371, -8.908], [-4.777, 2.265, -8.905], [-1.698, -2.227, -8.864], [-3.311, -1.136, -8.831], [-6.416, -1.153, -8.832], [-4.664, -6.779, -8.811], [-8.064, -2.257, -8.783], [-4.878, -2.296, -8.735], [-3.143, -5.595, -8.698], [-6.383, -4.584, -7.241], [-4.778, -7.947, -7.248], [-7.991, -3.444, -7.244], [-1.612, -3.343, -7.232], [-6.402, 4.487, -7.229], [-4.806, 1.171, -7.248], [-6.426, 0.032, -7.245], [-3.221, 0.02, -7.235], [-4.82, -3.417, -7.181], [-3.192, -4.475, -7.134], [-4.815, -2.254, -5.602], [-6.406, -5.682, -5.618], [-4.808, 2.263, -5.611], [-6.416, -1.117, -5.625], [-1.598, -2.246, -5.605], [-3.195, -5.673, -5.596], [-4.8, -6.812, -5.62], [-3.207, -1.117, -5.618], [-8.001, -2.284, -5.623], [-6.402, 3.398, -5.608], [-3.205, 0.0, -4.006], [-4.807, -3.399, -4.006], [-6.409, -4.532, -4.006], [-4.807, 1.133, -4.006], [0.0, 0.0, -4.006], [-1.602, -3.399, -4.006], [-3.205, -4.532, -4.006], [-1.602, 1.133, -4.006], [-6.409, 0.0, -4.006], [-8.012, -3.399, -4.006], [-4.807, -6.798, -2.403], [-3.205, -1.133, -2.403], [-4.807, -2.266, -2.403], [-6.409, -5.665, -2.403], [-8.012, -2.266, -2.403], [-6.409, 3.399, -2.403], [-1.602, -2.266, -2.403], [-3.205, -5.665, -2.403], [-4.807, 2.266, -2.403], [-6.409, -1.133, -2.403], [-3.205, -4.532, -0.801], [-1.602, 1.133, -0.801], [-3.205, 0.0, -0.801], [-4.807, -3.399, -0.801], [-6.409, 0.0, -0.801], [-8.012, -3.399, -0.801], [0.0, 0.0, -0.801], [-1.602, -3.399, -0.801], [-6.409, -4.532, -0.801], [-4.807, 1.133, -0.801], [-1.602, -2.266, 0.801], [-3.205, -5.665, 0.801], [-4.807, -6.798, 0.801], [-3.205, -1.133, 0.801], [-4.807, 2.266, 0.801], [-6.409, -1.133, 0.801], [-8.012, -2.266, 0.801], [-6.409, 3.399, 0.801], [-4.807, -2.266, 0.801], [-6.409, -5.665, 0.801], [0.0, 0.0, 2.403], [-1.602, -3.399, 2.403], [-3.205, -4.532, 2.403], [-1.602, 1.133, 2.403], [-6.409, -4.532, 2.403], [-4.807, 1.133, 2.403], [-6.409, 0.0, 2.403], [-8.012, -3.399, 2.403], [-3.205, 0.0, 2.403], [-4.807, -3.399, 2.403], [-8.012, -2.266, 4.006], [-6.409, 3.399, 4.006], [-1.602, -2.266, 4.006], [-3.205, -5.665, 4.006], [-4.807, -2.266, 4.006], [-6.409, -5.665, 4.006], [-4.807, 2.266, 4.006], [-6.409, -1.133, 4.006], [-4.807, -6.798, 4.006], [-3.205, -1.133, 4.006], [-6.414, 0.004, 5.612], [-8.013, -3.398, 5.609], [0.003, -0.004, 5.604], [-1.609, -3.398, 5.61], [-3.206, -0.004, 5.625], [-4.812, -3.398, 5.61], [-6.414, -4.536, 5.612], [-4.807, 1.128, 5.626], [-3.211, -4.532, 5.602], [-1.603, 1.128, 5.612], [-6.407, 3.384, 7.197], [-4.818, -2.253, 7.205], [-8.013, -2.26, 7.211], [-6.419, -5.677, 7.218], [-4.818, -6.808, 7.216], [-1.6, -2.264, 7.211], [-3.213, -5.658, 7.209], [-6.411, -1.122, 7.218], [-3.211, -1.133, 7.248], [-4.809, 2.241, 7.255], [-6.414, 4.518, 8.768], [-3.214, -4.467, 8.773], [-6.407, -4.532, 8.807], [-1.61, 1.089, 8.825], [-4.836, -3.372, 8.803], [-8.03, -3.42, 8.802], [-1.587, -3.386, 8.821], [-6.424, -0.02, 8.852], [-3.217, -0.033, 8.911], [-4.807, 1.125, 8.922], [-4.753, -6.718, 10.253], [-3.223, -5.605, 10.341], [-8.116, -2.263, 10.345], [-6.412, 3.455, 10.399], [-6.339, -5.645, 10.444], [-1.552, -2.277, 10.426], [-4.859, -2.314, 10.45], [-6.496, -1.199, 10.461], [-4.79, 2.359, 10.52], [-3.22, -1.252, 10.532], [-3.038, -8.018, 12.106], [-4.962, -3.999, 12.246], [-7.451, 0.624, 12.279], [-4.986, 1.615, 12.344], [-3.25, -0.246, 13.106], [-7.956, -5.476, 14.257], [-5.631, -1.759, 14.314], [-0.929, -1.616, 15.77], [-2.97, -6.138, 15.22], [-2.079, 1.187, 16.237], [-4.028, -3.465, 16.296], [-4.926, -0.146, 18.006], [-6.683, -4.608, 17.301], [-6.324, 2.462, 18.769], [-7.643, -1.752, 17.855], [-2.741, -3.4, 19.419], [-4.163, -7.958, 19.499], [-4.452, -1.274, 20.816], [-5.453, -5.284, 20.234]]}, "structure_relaxed_in_r2scan": {"lattice_angstrom": [[-6.409, 4.532, 0.0], [-3.205, -9.064, 0.0], [0.274, 0.901, 35.708]], "species": ["Bi", "Bi", "Bi", "Bi", "Bi", "Bi", "Bi", "Bi", "Bi", "P", "P", "B", "B", "P", "P", "B", "B", "B", "P", "B", "P", "P", "P", "B", "P", "B", "B", "P", "B", "B", "P", "B", "P", "B", "P", "B", "P", "B", "P", "B", "P", "B", "P", "B", "P", "B", "P", "B", "P", "B", "P", "B", "P", "B", "P", "B", "P", "B", "P", "B", "P", "B", "P", "B", "P", "B", "P", "B", "P", "B", "P", "B", "P", "B", "P", "B", "P", "B", "P", "B", "P", "B", "P", "B", "P", "B", "P", "B", "P", "B", "P", "B", "P", "B", "P", "B", "P", "B", "P", "B", "P", "B", "P", "B", "P", "B", "P", "B", "P", "P", "B", "B", "P", "B", "B", "P", "P", "P", "B", "B", "B", "B", "P", "P", "P", "P", "B", "B", "P", "B", "P", "B", "P", "P", "B", "B", "P", "B", "P", "Bi", "Bi", "Bi", "P", "Bi", "Bi", "Bi", "Bi", "Bi", "Bi", "Bi", "Bi", "Bi", "Bi", "Bi", "Bi", "Bi", "Bi", "Bi"], "cartesian_positions_angstrom": [[-8.308, -3.705, -14.95], [-6.772, 1.241, -13.632], [-3.234, -5.896, -13.603], [-2.397, -1.085, -13.414], [-4.442, 3.065, -12.959], [-5.432, -3.654, -10.672], [-2.348, -3.917, -10.661], [-4.808, 0.411, -10.547], [-3.173, -8.052, -10.491], [-6.294, -5.711, -8.925], [-6.425, 3.365, -8.896], [-4.78, 2.266, -8.904], [-1.696, -2.232, -8.885], [-3.312, -1.142, -8.813], [-6.407, -1.148, -8.797], [-4.663, -6.786, -8.825], [-8.056, -2.251, -8.79], [-4.873, -2.297, -8.716], [-3.144, -5.607, -8.684], [-6.387, -4.594, -7.242], [-4.776, -7.947, -7.249], [-7.992, -3.445, -7.25], [-1.62, -3.336, -7.225], [-6.403, 4.483, -7.232], [-4.807, 1.17, -7.235], [-6.435, 0.044, -7.229], [-3.22, 0.02, -7.229], [-4.825, -3.427, -7.171], [-3.192, -4.474, -7.139], [-4.82, -2.254, -5.601], [-6.406, -5.686, -5.616], [-4.81, 2.266, -5.607], [-6.418, -1.116, -5.62], [-1.601, -2.242, -5.606], [-3.194, -5.674, -5.599], [-4.798, -6.814, -5.623], [-3.21, -1.118, -5.615], [-8.001, -2.285, -5.626], [-6.405, 3.4, -5.605], [-3.205, 0.0, -4.006], [-4.807, -3.399, -4.006], [-6.409, -4.532, -4.006], [-4.807, 1.133, -4.006], [0.0, 0.0, -4.006], [-1.602, -3.399, -4.006], [-3.205, -4.532, -4.006], [-1.602, 1.133, -4.006], [-6.409, 0.0, -4.006], [-8.012, -3.399, -4.006], [-4.807, -6.798, -2.403], [-3.205, -1.133, -2.403], [-4.807, -2.266, -2.403], [-6.409, -5.665, -2.403], [-8.012, -2.266, -2.403], [-6.409, 3.399, -2.403], [-1.602, -2.266, -2.403], [-3.205, -5.665, -2.403], [-4.807, 2.266, -2.403], [-6.409, -1.133, -2.403], [-3.205, -4.532, -0.801], [-1.602, 1.133, -0.801], [-3.205, 0.0, -0.801], [-4.807, -3.399, -0.801], [-6.409, 0.0, -0.801], [-8.012, -3.399, -0.801], [0.0, 0.0, -0.801], [-1.602, -3.399, -0.801], [-6.409, -4.532, -0.801], [-4.807, 1.133, -0.801], [-1.602, -2.266, 0.801], [-3.205, -5.665, 0.801], [-4.807, -6.798, 0.801], [-3.205, -1.133, 0.801], [-4.807, 2.266, 0.801], [-6.409, -1.133, 0.801], [-8.012, -2.266, 0.801], [-6.409, 3.399, 0.801], [-4.807, -2.266, 0.801], [-6.409, -5.665, 0.801], [0.0, 0.0, 2.403], [-1.602, -3.399, 2.403], [-3.205, -4.532, 2.403], [-1.602, 1.133, 2.403], [-6.409, -4.532, 2.403], [-4.807, 1.133, 2.403], [-6.409, 0.0, 2.403], [-8.012, -3.399, 2.403], [-3.205, 0.0, 2.403], [-4.807, -3.399, 2.403], [-8.012, -2.266, 4.006], [-6.409, 3.399, 4.006], [-1.602, -2.266, 4.006], [-3.205, -5.665, 4.006], [-4.807, -2.266, 4.006], [-6.409, -5.665, 4.006], [-4.807, 2.266, 4.006], [-6.409, -1.133, 4.006], [-4.807, -6.798, 4.006], [-3.205, -1.133, 4.006], [-6.412, 0.007, 5.61], [-8.012, -3.393, 5.606], [0.007, -0.001, 5.6], [-1.609, -3.397, 5.606], [-3.205, 0.0, 5.625], [-4.813, -3.397, 5.609], [-6.416, -4.535, 5.613], [-4.806, 1.132, 5.627], [-3.212, -4.529, 5.597], [-1.6, 1.13, 5.612], [-6.407, 3.388, 7.188], [-4.819, -2.244, 7.201], [-8.013, -2.254, 7.205], [-6.416, -5.673, 7.222], [-4.816, -6.798, 7.214], [-1.599, -2.257, 7.203], [-3.212, -5.651, 7.203], [-6.412, -1.117, 7.215], [-3.21, -1.127, 7.248], [-4.808, 2.249, 7.255], [-6.412, 4.524, 8.754], [-3.214, -4.444, 8.752], [-6.408, -4.524, 8.806], [-1.601, 1.103, 8.822], [-4.839, -3.363, 8.796], [-8.031, -3.41, 8.795], [-1.583, -3.375, 8.807], [-6.425, -0.018, 8.852], [-3.21, -0.02, 8.908], [-4.807, 1.134, 8.919], [-4.745, -6.71, 10.274], [-3.205, -5.574, 10.319], [-8.123, -2.256, 10.335], [-6.411, 3.46, 10.38], [-6.341, -5.63, 10.445], [-1.548, -2.274, 10.426], [-4.857, -2.305, 10.452], [-6.502, -1.201, 10.456], [-4.788, 2.375, 10.519], [-3.216, -1.249, 10.512], [-3.137, -7.989, 12.035], [-4.959, -3.985, 12.229], [-7.487, 0.646, 12.25], [-5.01, 1.626, 12.33], [-3.221, -0.182, 13.015], [-8.06, -5.361, 14.167], [-5.564, -1.726, 14.34], [-0.888, -1.638, 15.782], [-2.853, -6.118, 15.142], [-1.842, 1.177, 16.338], [-4.022, -3.497, 16.3], [-4.797, -0.163, 18.032], [-6.678, -4.679, 17.138], [-6.358, 2.347, 18.876], [-7.486, -1.783, 17.697], [-2.712, -3.545, 19.398], [-4.371, -8.136, 19.598], [-4.492, -1.484, 20.784], [-5.491, -5.354, 20.293]]}}, {"contact_face": "(11-23)", "contact_strains_percent": [3.2, -5.0], "area_angstrom2": 72.6, "formula": "B65Bi27P65", "electron_barrier_eV": 1.28, "hole_barrier_eV": 0.67, "interface_energy_J_per_m2": 1.67, "rough_electron_barriers_at_the_semiconductors_upper_and_lower_faces_from_the_field_in_its_middle_eV": [0.99, 1.56], "k_mesh": [4, 4, 1], "largest_force_eV_per_angstrom": 0.083, "relaxation_settled": true, "thickest_mixed_layer_angstrom": 0.0, "contact_atoms": 27, "contact_atoms_over_3.6_angstrom_from_the_semiconductors": 17, "structure_from_the_learned_potential": {"lattice_angstrom": [[-6.409, -4.532, 0.0], [3.205, -9.064, 0.0], [0.101, -5.749, 35.729]], "species": ["Bi", "Bi", "Bi", "Bi", "Bi", "Bi", "B", "P", "P", "P", "P", "B", "P", "B", "B", "B", "P", "P", "B", "P", "B", "P", "B", "B", "B", "P", "B", "P", "B", "P", "B", "P", "B", "P", "B", "P", "B", "P", "B", "P", "B", "P", "B", "P", "B", "P", "B", "P", "B", "P", "B", "P", "B", "P", "B", "P", "B", "P", "B", "P", "B", "P", "B", "P", "B", "P", "B", "P", "B", "P", "B", "P", "B", "P", "B", "P", "B", "P", "B", "P", "B", "P", "B", "P", "B", "P", "B", "P", "B", "P", "B", "P", "B", "P", "B", "P", "B", "P", "B", "P", "B", "P", "B", "P", "B", "P", "B", "P", "P", "B", "B", "B", "P", "P", "P", "B", "B", "P", "P", "B", "P", "B", "P", "B", "B", "P", "B", "P", "B", "B", "B", "P", "P", "P", "P", "B", "Bi", "Bi", "Bi", "Bi", "Bi", "Bi", "Bi", "Bi", "Bi", "Bi", "Bi", "Bi", "Bi", "Bi", "Bi", "Bi", "Bi", "Bi", "Bi", "Bi", "Bi"], "cartesian_positions_angstrom": [[-0.914, -1.094, -12.737], [1.64, -7.27, -11.322], [-1.137, -3.905, -10.732], [-4.459, -8.122, -10.84], [-1.061, -8.447, -10.655], [-5.114, -3.976, -10.565], [-1.542, -2.228, -8.908], [-0.042, -10.241, -8.884], [-0.051, -5.638, -8.789], [-3.177, -5.684, -8.839], [0.097, -1.134, -8.818], [1.582, -6.697, -8.826], [-3.232, -10.16, -8.804], [-4.742, -6.809, -8.766], [-1.663, -11.333, -8.776], [-1.573, -6.814, -8.776], [1.592, -7.943, -7.294], [-1.594, -3.352, -7.25], [-0.003, -9.094, -7.24], [-1.596, -7.949, -7.208], [-3.185, -4.52, -7.241], [-4.795, -7.942, -7.203], [-0.008, -4.505, -7.197], [-3.201, -9.062, -7.189], [-3.194, -13.596, -7.213], [-1.603, -12.462, -7.203], [-1.597, -6.8, -5.609], [-3.204, -10.209, -5.606], [-1.603, -2.258, -5.612], [-3.194, -5.654, -5.62], [1.598, -6.81, -5.638], [0.004, -10.196, -5.614], [-4.804, -6.789, -5.61], [-0.001, -5.661, -5.611], [-1.597, -11.332, -5.601], [-0.004, -1.126, -5.608], [0.0, -4.532, -4.006], [-1.602, -7.931, -4.006], [0.0, 0.0, -4.006], [-1.602, -3.399, -4.006], [-3.205, -9.064, -4.006], [1.602, -7.931, -4.006], [-3.205, -4.532, -4.006], [-4.807, -7.931, -4.006], [0.0, -9.064, -4.006], [-4.807, -3.399, -4.006], [-4.807, -6.798, -2.403], [0.0, -5.665, -2.403], [-1.602, -11.33, -2.403], [0.0, -1.133, -2.403], [-1.602, -6.798, -2.403], [-3.205, -10.197, -2.403], [-1.602, -2.266, -2.403], [-3.205, -5.665, -2.403], [1.602, -6.798, -2.403], [0.0, -10.197, -2.403], [-3.205, -4.532, -0.801], [-4.807, -7.931, -0.801], [0.0, -9.064, -0.801], [-4.807, -3.399, -0.801], [0.0, -4.532, -0.801], [-1.602, -7.931, -0.801], [0.0, 0.0, -0.801], [-1.602, -3.399, -0.801], [-3.205, -9.064, -0.801], [1.602, -7.931, -0.801], [-1.602, -2.266, 0.801], [-3.205, -5.665, 0.801], [1.602, -6.798, 0.801], [0.0, -10.197, 0.801], [-4.807, -6.798, 0.801], [0.0, -5.665, 0.801], [-1.602, -11.33, 0.801], [0.0, -1.133, 0.801], [-1.602, -6.798, 0.801], [-3.205, -10.197, 0.801], [0.0, 0.0, 2.403], [-1.602, -3.399, 2.403], [-3.205, -9.064, 2.403], [1.602, -7.931, 2.403], [-3.205, -4.532, 2.403], [-4.807, -7.931, 2.403], [0.0, -9.064, 2.403], [-4.807, -3.399, 2.403], [0.0, -4.532, 2.403], [-1.602, -7.931, 2.403], [-1.602, -11.33, 4.006], [0.0, -1.133, 4.006], [-1.602, -6.798, 4.006], [-3.205, -10.197, 4.006], [-1.602, -2.266, 4.006], [-3.205, -5.665, 4.006], [1.602, -6.798, 4.006], [0.0, -10.197, 4.006], [-4.807, -6.798, 4.006], [0.0, -5.665, 4.006], [-0.008, -9.068, 5.607], [-4.809, -3.401, 5.627], [0.001, -4.534, 5.603], [-1.608, -7.935, 5.607], [-0.001, -0.0, 5.624], [-1.598, -3.398, 5.605], [-3.208, -9.069, 5.614], [1.597, -7.938, 5.61], [-3.204, -4.529, 5.609], [-4.808, -7.929, 5.612], [-1.601, -2.259, 7.2], [-0.003, -10.214, 7.202], [0.001, -5.67, 7.204], [-1.612, -6.802, 7.208], [1.6, -6.816, 7.213], [-4.807, -6.79, 7.213], [-3.216, -10.218, 7.215], [-3.216, -5.654, 7.215], [0.004, -1.121, 7.253], [-1.612, -11.341, 7.25], [-0.005, -4.497, 8.774], [-1.614, -3.394, 8.784], [-1.613, -8.025, 8.8], [0.023, -9.09, 8.792], [-4.791, -7.92, 8.814], [-3.215, -4.504, 8.816], [1.592, -7.941, 8.835], [-3.247, -9.103, 8.819], [-3.206, -13.596, 8.916], [-1.618, -12.427, 8.927], [-1.603, -6.66, 10.068], [-0.056, -5.648, 10.368], [-1.611, -2.333, 10.393], [1.512, -6.797, 10.394], [-4.738, -6.828, 10.428], [-3.155, -5.661, 10.423], [0.05, -10.175, 10.428], [0.018, -1.266, 10.5], [-3.311, -10.177, 10.491], [-1.632, -11.195, 10.52], [-1.645, -4.071, 12.212], [0.646, -8.212, 12.252], [-4.428, -8.383, 12.32], [-1.318, -12.09, 12.743], [-0.093, -0.694, 13.118], [-2.168, -7.22, 14.071], [-2.059, -10.137, 14.971], [1.408, -5.868, 15.724], [1.605, -8.705, 16.678], [-2.792, -6.509, 17.153], [-0.953, -10.684, 18.005], [-3.694, -9.194, 18.346], [-5.169, -4.61, 18.12], [1.148, -7.694, 19.647], [-0.428, -2.976, 19.449], [0.45, -10.491, 20.804], [-1.412, -5.889, 20.034], [-4.418, -4.405, 21.15], [-2.892, -8.72, 21.524], [0.976, -2.619, 22.088], [2.816, -7.266, 22.296]]}, "structure_relaxed_in_r2scan": {"lattice_angstrom": [[-6.409, -4.532, 0.0], [3.205, -9.064, 0.0], [0.025, -5.756, 35.656]], "species": ["Bi", "Bi", "Bi", "Bi", "Bi", "Bi", "B", "P", "P", "P", "P", "B", "P", "B", "B", "B", "P", "P", "B", "P", "B", "P", "B", "B", "B", "P", "B", "P", "B", "P", "B", "P", "B", "P", "B", "P", "B", "P", "B", "P", "B", "P", "B", "P", "B", "P", "B", "P", "B", "P", "B", "P", "B", "P", "B", "P", "B", "P", "B", "P", "B", "P", "B", "P", "B", "P", "B", "P", "B", "P", "B", "P", "B", "P", "B", "P", "B", "P", "B", "P", "B", "P", "B", "P", "B", "P", "B", "P", "B", "P", "B", "P", "B", "P", "B", "P", "B", "P", "B", "P", "B", "P", "B", "P", "B", "P", "B", "P", "P", "B", "B", "B", "P", "P", "P", "B", "B", "P", "P", "B", "P", "B", "P", "B", "B", "P", "B", "P", "B", "B", "B", "P", "P", "P", "P", "B", "Bi", "Bi", "Bi", "Bi", "Bi", "Bi", "Bi", "Bi", "Bi", "Bi", "Bi", "Bi", "Bi", "Bi", "Bi", "Bi", "Bi", "Bi", "Bi", "Bi", "Bi"], "cartesian_positions_angstrom": [[-0.868, -0.997, -12.732], [1.62, -7.255, -11.317], [-1.082, -3.917, -10.702], [-4.449, -8.134, -10.762], [-1.096, -8.435, -10.63], [-5.086, -3.947, -10.514], [-1.549, -2.228, -8.915], [-0.05, -10.244, -8.868], [-0.057, -5.654, -8.777], [-3.199, -5.668, -8.83], [0.091, -1.142, -8.81], [1.578, -6.709, -8.823], [-3.244, -10.167, -8.801], [-4.749, -6.802, -8.748], [-1.661, -11.33, -8.766], [-1.59, -6.806, -8.778], [1.588, -7.946, -7.284], [-1.594, -3.351, -7.245], [-0.01, -9.094, -7.238], [-1.609, -7.947, -7.205], [-3.185, -4.511, -7.228], [-4.793, -7.948, -7.195], [-0.009, -4.504, -7.195], [-3.204, -9.068, -7.181], [-3.198, -13.6, -7.213], [-1.61, -12.465, -7.191], [-1.604, -6.8, -5.606], [-3.207, -10.215, -5.603], [-1.601, -2.258, -5.613], [-3.198, -5.652, -5.618], [1.59, -6.807, -5.637], [0.005, -10.196, -5.612], [-4.805, -6.79, -5.61], [-0.01, -5.663, -5.611], [-1.596, -11.33, -5.597], [-0.003, -1.128, -5.607], [0.0, -4.532, -4.006], [-1.602, -7.931, -4.006], [0.0, 0.0, -4.006], [-1.602, -3.399, -4.006], [-3.205, -9.064, -4.006], [1.602, -7.931, -4.006], [-3.205, -4.532, -4.006], [-4.807, -7.931, -4.006], [0.0, -9.064, -4.006], [-4.807, -3.399, -4.006], [-4.807, -6.798, -2.403], [0.0, -5.665, -2.403], [-1.602, -11.33, -2.403], [0.0, -1.133, -2.403], [-1.602, -6.798, -2.403], [-3.205, -10.197, -2.403], [-1.602, -2.266, -2.403], [-3.205, -5.665, -2.403], [1.602, -6.798, -2.403], [0.0, -10.197, -2.403], [-3.205, -4.532, -0.801], [-4.807, -7.931, -0.801], [0.0, -9.064, -0.801], [-4.807, -3.399, -0.801], [0.0, -4.532, -0.801], [-1.602, -7.931, -0.801], [0.0, 0.0, -0.801], [-1.602, -3.399, -0.801], [-3.205, -9.064, -0.801], [1.602, -7.931, -0.801], [-1.602, -2.266, 0.801], [-3.205, -5.665, 0.801], [1.602, -6.798, 0.801], [0.0, -10.197, 0.801], [-4.807, -6.798, 0.801], [0.0, -5.665, 0.801], [-1.602, -11.33, 0.801], [0.0, -1.133, 0.801], [-1.602, -6.798, 0.801], [-3.205, -10.197, 0.801], [0.0, 0.0, 2.403], [-1.602, -3.399, 2.403], [-3.205, -9.064, 2.403], [1.602, -7.931, 2.403], [-3.205, -4.532, 2.403], [-4.807, -7.931, 2.403], [0.0, -9.064, 2.403], [-4.807, -3.399, 2.403], [0.0, -4.532, 2.403], [-1.602, -7.931, 2.403], [-1.602, -11.33, 4.006], [0.0, -1.133, 4.006], [-1.602, -6.798, 4.006], [-3.205, -10.197, 4.006], [-1.602, -2.266, 4.006], [-3.205, -5.665, 4.006], [1.602, -6.798, 4.006], [0.0, -10.197, 4.006], [-4.807, -6.798, 4.006], [0.0, -5.665, 4.006], [-0.004, -9.065, 5.606], [-4.81, -3.397, 5.626], [-0.0, -4.534, 5.602], [-1.608, -7.933, 5.606], [0.002, -0.001, 5.624], [-1.599, -3.398, 5.605], [-3.208, -9.067, 5.612], [1.601, -7.936, 5.608], [-3.206, -4.528, 5.608], [-4.809, -7.929, 5.61], [-1.598, -2.259, 7.202], [-0.0, -10.21, 7.2], [0.007, -5.665, 7.208], [-1.609, -6.785, 7.207], [1.604, -6.816, 7.212], [-4.811, -6.79, 7.211], [-3.216, -10.211, 7.214], [-3.22, -5.652, 7.215], [0.006, -1.12, 7.25], [-1.61, -11.337, 7.248], [-0.002, -4.493, 8.778], [-1.611, -3.391, 8.792], [-1.611, -8.014, 8.793], [0.022, -9.085, 8.788], [-4.789, -7.911, 8.814], [-3.21, -4.498, 8.81], [1.598, -7.944, 8.824], [-3.244, -9.091, 8.815], [-3.202, -13.602, 8.913], [-1.616, -12.422, 8.922], [-1.59, -6.629, 10.058], [-0.021, -5.644, 10.388], [-1.612, -2.313, 10.399], [1.538, -6.809, 10.386], [-4.748, -6.815, 10.436], [-3.164, -5.655, 10.416], [0.053, -10.166, 10.421], [0.016, -1.252, 10.502], [-3.306, -10.166, 10.472], [-1.631, -11.179, 10.508], [-1.769, -3.99, 12.207], [0.692, -8.21, 12.251], [-4.518, -8.389, 12.299], [-1.432, -12.086, 12.724], [-0.125, -0.761, 13.213], [-2.216, -7.239, 13.968], [-1.984, -10.105, 14.983], [1.502, -5.981, 15.662], [1.771, -8.892, 16.451], [-2.769, -6.576, 16.988], [-0.784, -10.631, 18.035], [-3.622, -9.253, 18.268], [-5.099, -4.559, 18.012], [1.306, -7.68, 19.659], [-0.453, -2.952, 19.492], [0.458, -10.461, 20.854], [-1.306, -5.96, 19.972], [-4.632, -4.286, 21.11], [-2.926, -8.648, 21.514], [0.934, -2.541, 22.145], [2.697, -7.09, 22.386]]}}], "notes_on_the_results": {"notes": ["at hole barriers under 0.37 eV the Fermi level is inside r²SCAN's own valence band, whose holes may hold the barrier up", "the search could add or remove atoms at the chemical potentials given, as if from a reservoir, and the interface energy includes what that gained; had the two crystals been their only source, with pure elements left over, the same cells would give 1.70 J/m², or less if those elements reacted in turn", "in cell 2 the thin contact has sheared, changed its structure or lost its order, as most atoms in its middle have left its crystal's sites, and the interface energy includes what that gained"]}, "run_times": ["structure search with the learned potential PET-MAD, 3 runs (115 to 158 atoms): 786 to 900 s each on 16 vCPUs (AMD EPYC).", "r²SCAN relaxation in our DFT code, 3 runs (115 to 158 atoms): 74 to 136 s each on 16 vCPUs (AMD EPYC).", "r²SCAN single point in our DFT code (115 atoms): 120 s on 16 vCPUs (AMD EPYC).", "r²SCAN single point in our DFT code, 2 runs (157 to 158 atoms): 103 to 196 s each on 16 vCPUs (AMD EPYC, Intel Xeon)."]}